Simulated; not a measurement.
{"series": "Lone atoms going under C54-TiSi₂(111)", "what_changes": "the guest", "about": "These values are gathered from the members' own records, and the series may have further members that aren't given here. A pair of members is compared in the methods that have both. The methods disagree on it if two put it in opposite orders, each by more than any stated margin, and it's otherwise too close to tell if one is within that margin. Signs are counted likewise. A percentage is null where the mean size is within the margin. Agreement between methods doesn't show that they're right.", "quantities": [{"quantity": "the shallow state's energy over that on the face, in eV", "methods_and_checks": ["Plane-wave PAW DFT in VASP 6.6.1, with its usual datasets at 450 eV. rev-vdW-DF2 made the structures, from the proposals of the learned potential PET-MAD. RPBE, BEEF-vdW and r²SCAN+rVV10 are single points on those, with all lengths scaled to each one's own lattice. The face is an ideal one, in a small cell with no other defect, and energies are electronic unless they say otherwise. The shallow zone is the first 2 to 3 Å under the face, and the deep one the next as many. The values are for one atom going under, while any others stay on the face. Our check against measurements, mostly quoted ones, had only lone atoms in pure metals, with no halogen and only two on a lattice site. It added the interstitials' zero-point energies. For the deepest H's energy against the enthalpy of solution in the bulk, in 14 cases (H), rev-vdW-DF2 was off by a mean 0.11 eV (24% of their mean size), and by 21% in the changes between them, which met our mark. The first figure is 42% in RPBE, 52% in BEEF-vdW and 23% in r²SCAN+rVV10. For the face's state against the deepest, beside the enthalpy of segregation, in 15 cases (C, S, Si and H), rev-vdW-DF2 was off by a mean 0.29 eV (23% of their mean size), and by 56% in the changes between them, which missed our mark. The first figure is 25% in RPBE, 25% in BEEF-vdW and 30% in r²SCAN+rVV10. Those on a lattice site were off by 0.70 eV (50%) and 0.75 eV (79%), against measurements that we had marked beforehand as weak. For the barriers against measured ones, most of which are of diffusion in the bulk and were set beside the inner hop's, in 15 cases (C, H, N and O), rev-vdW-DF2 was off by a mean 0.24 eV (18% of their mean size), and by 34% in the changes between them, which missed our mark. The first figure is 17% in RPBE, 19% in BEEF-vdW and 19% in r²SCAN+rVV10."], "members": [{"member": "H", "rev-vdW-DF2": 0.7, "RPBE": 0.77, "BEEF-vdW": 0.81, "r²SCAN+rVV10": 0.78}, {"member": "B", "rev-vdW-DF2": 0.13, "RPBE": 0.19, "BEEF-vdW": 0.1, "r²SCAN+rVV10": 0.11}, {"member": "C", "note": "The state on the face has one of the film's atoms 1.2 Å off its site, so its energy includes that rearrangement. The shallow state has one of the film's atoms 1.3 Å off its site, so its energy includes that rearrangement. ", "rev-vdW-DF2": 0.83, "RPBE": 0.87, "BEEF-vdW": 0.86, "r²SCAN+rVV10": 0.9}, {"member": "N", "rev-vdW-DF2": 0.69, "RPBE": 0.76, "BEEF-vdW": 0.78, "r²SCAN+rVV10": 0.83}, {"member": "O", "rev-vdW-DF2": 1.66, "RPBE": 1.98, "BEEF-vdW": 1.97, "r²SCAN+rVV10": 1.82}, {"member": "F", "note": "The deep state has one of the film's atoms 1.3 Å off its site, so its energy includes that rearrangement. The top before the deep state may be too high, as another route couldn't be settled in DFT. Its proposed saddle didn't converge.", "rev-vdW-DF2": 2.94, "RPBE": 3.39, "BEEF-vdW": 3.31, "r²SCAN+rVV10": 3.1}, {"member": "P", "note": "The shallow state has one of the film's atoms 1.4 Å off its site, so its energy includes that rearrangement. The shallow state isn't the lowest that was found. A structure with one of the film's atoms moved by over 1.5 Å lies 1.49 eV lower, in rev-vdW-DF2 on the structures' mesh, and such structures weren't sought for themselves. The deep state isn't the lowest that was found. A structure with one of the film's atoms moved by over 1.5 Å lies 2.64 eV lower, in rev-vdW-DF2 on the structures' mesh, and such structures weren't sought for themselves. The top before the deep state is mainly a motion of other atoms than the one that goes in, so its prefactors are rough.", "rev-vdW-DF2": 2.11, "RPBE": 2.22, "BEEF-vdW": 2.29, "r²SCAN+rVV10": 2.32}, {"member": "S", "note": "The shallow state has one of the film's atoms 1.3 Å off its site, so its energy includes that rearrangement. The shallow state isn't the lowest that was found. A structure with one of the film's atoms moved by over 1.5 Å lies 0.73 eV lower, in rev-vdW-DF2 on the structures' mesh, and such structures weren't sought for themselves. The deep state isn't the lowest that was found. A structure with one of the film's atoms moved by over 1.5 Å lies 3.65 eV lower, in rev-vdW-DF2 on the structures' mesh, and such structures weren't sought for themselves.", "rev-vdW-DF2": 3.05, "RPBE": 3.29, "BEEF-vdW": 3.37, "r²SCAN+rVV10": 3.35}], "agreement": {"margin": 0.05, "all methods": {"on_each_member's_sign": {"agree": 8, "disagree": 0}, "on_each_pair's_order": {"agree": 25, "disagree": 1, "too_close_to_tell": 2}}, "RPBE against rev-vdW-DF2": {"on_each_member's_sign": {"agree": 8, "disagree": 0}, "on_each_pair's_order": {"agree": 26, "disagree": 1, "too_close_to_tell": 1}, "mean_difference": 0.17, "mean_absolute_difference_as_percent_of_the_mean_size": 11.2, "mean_absolute_difference_in_changes_between_members_as_percent_of_their_mean_size": 12.8}, "BEEF-vdW against rev-vdW-DF2": {"on_each_member's_sign": {"agree": 8, "disagree": 0}, "on_each_pair's_order": {"agree": 26, "disagree": 0, "too_close_to_tell": 2}, "mean_difference": 0.173, "mean_absolute_difference_as_percent_of_the_mean_size": 11.9, "mean_absolute_difference_in_changes_between_members_as_percent_of_their_mean_size": 13.6}, "r²SCAN+rVV10 against rev-vdW-DF2": {"on_each_member's_sign": {"agree": 8, "disagree": 0}, "on_each_pair's_order": {"agree": 27, "disagree": 0, "too_close_to_tell": 1}, "mean_difference": 0.138, "mean_absolute_difference_as_percent_of_the_mean_size": 9.4, "mean_absolute_difference_in_changes_between_members_as_percent_of_their_mean_size": 8.7}}}, {"quantity": "the deep state's energy over that on the face, in eV", "methods_and_checks": ["Plane-wave PAW DFT in VASP 6.6.1, with its usual datasets at 450 eV. rev-vdW-DF2 made the structures, from the proposals of the learned potential PET-MAD. RPBE, BEEF-vdW and r²SCAN+rVV10 are single points on those, with all lengths scaled to each one's own lattice. The face is an ideal one, in a small cell with no other defect, and energies are electronic unless they say otherwise. The shallow zone is the first 2 to 3 Å under the face, and the deep one the next as many. The values are for one atom going under, while any others stay on the face. Our check against measurements, mostly quoted ones, had only lone atoms in pure metals, with no halogen and only two on a lattice site. It added the interstitials' zero-point energies. For the deepest H's energy against the enthalpy of solution in the bulk, in 14 cases (H), rev-vdW-DF2 was off by a mean 0.11 eV (24% of their mean size), and by 21% in the changes between them, which met our mark. The first figure is 42% in RPBE, 52% in BEEF-vdW and 23% in r²SCAN+rVV10. For the face's state against the deepest, beside the enthalpy of segregation, in 15 cases (C, S, Si and H), rev-vdW-DF2 was off by a mean 0.29 eV (23% of their mean size), and by 56% in the changes between them, which missed our mark. The first figure is 25% in RPBE, 25% in BEEF-vdW and 30% in r²SCAN+rVV10. Those on a lattice site were off by 0.70 eV (50%) and 0.75 eV (79%), against measurements that we had marked beforehand as weak. For the barriers against measured ones, most of which are of diffusion in the bulk and were set beside the inner hop's, in 15 cases (C, H, N and O), rev-vdW-DF2 was off by a mean 0.24 eV (18% of their mean size), and by 34% in the changes between them, which missed our mark. The first figure is 17% in RPBE, 19% in BEEF-vdW and 19% in r²SCAN+rVV10."], "members": [{"member": "H", "rev-vdW-DF2": 0.82, "RPBE": 0.87, "BEEF-vdW": 0.92, "r²SCAN+rVV10": 0.9}, {"member": "B", "rev-vdW-DF2": 0.51, "RPBE": 0.54, "BEEF-vdW": 0.47, "r²SCAN+rVV10": 0.46}, {"member": "C", "note": "The state on the face has one of the film's atoms 1.2 Å off its site, so its energy includes that rearrangement. The shallow state has one of the film's atoms 1.3 Å off its site, so its energy includes that rearrangement. ", "rev-vdW-DF2": 1.4, "RPBE": 1.47, "BEEF-vdW": 1.43, "r²SCAN+rVV10": 1.38}, {"member": "N", "rev-vdW-DF2": 1.56, "RPBE": 1.64, "BEEF-vdW": 1.69, "r²SCAN+rVV10": 1.63}, {"member": "O", "rev-vdW-DF2": 1.81, "RPBE": 2.09, "BEEF-vdW": 2.08, "r²SCAN+rVV10": 1.93}, {"member": "F", "note": "The deep state has one of the film's atoms 1.3 Å off its site, so its energy includes that rearrangement. The top before the deep state may be too high, as another route couldn't be settled in DFT. Its proposed saddle didn't converge.", "rev-vdW-DF2": 2.91, "RPBE": 3.29, "BEEF-vdW": 3.25, "r²SCAN+rVV10": 3.02}, {"member": "P", "note": "The shallow state has one of the film's atoms 1.4 Å off its site, so its energy includes that rearrangement. The shallow state isn't the lowest that was found. A structure with one of the film's atoms moved by over 1.5 Å lies 1.49 eV lower, in rev-vdW-DF2 on the structures' mesh, and such structures weren't sought for themselves. The deep state isn't the lowest that was found. A structure with one of the film's atoms moved by over 1.5 Å lies 2.64 eV lower, in rev-vdW-DF2 on the structures' mesh, and such structures weren't sought for themselves. The top before the deep state is mainly a motion of other atoms than the one that goes in, so its prefactors are rough.", "rev-vdW-DF2": 3.28, "RPBE": 3.35, "BEEF-vdW": 3.4, "r²SCAN+rVV10": 3.41}, {"member": "S", "note": "The shallow state has one of the film's atoms 1.3 Å off its site, so its energy includes that rearrangement. The shallow state isn't the lowest that was found. A structure with one of the film's atoms moved by over 1.5 Å lies 0.73 eV lower, in rev-vdW-DF2 on the structures' mesh, and such structures weren't sought for themselves. The deep state isn't the lowest that was found. A structure with one of the film's atoms moved by over 1.5 Å lies 3.65 eV lower, in rev-vdW-DF2 on the structures' mesh, and such structures weren't sought for themselves.", "rev-vdW-DF2": 5.17, "RPBE": 5.35, "BEEF-vdW": 5.47, "r²SCAN+rVV10": 5.57}, {"member": "Cl", "note": "The deep state isn't the lowest that was found. A structure with one of the film's atoms moved by over 1.5 Å lies 1.74 eV lower, in rev-vdW-DF2 on the structures' mesh, and such structures weren't sought for themselves.", "rev-vdW-DF2": 4.81, "RPBE": 5.09, "BEEF-vdW": 5.24, "r²SCAN+rVV10": 5.18}], "agreement": {"margin": 0.05, "all methods": {"on_each_member's_sign": {"agree": 9, "disagree": 0}, "on_each_pair's_order": {"agree": 36, "disagree": 0}}, "RPBE against rev-vdW-DF2": {"on_each_member's_sign": {"agree": 9, "disagree": 0}, "on_each_pair's_order": {"agree": 36, "disagree": 0}, "mean_difference": 0.158, "mean_absolute_difference_as_percent_of_the_mean_size": 6.4, "mean_absolute_difference_in_changes_between_members_as_percent_of_their_mean_size": 7.3}, "BEEF-vdW against rev-vdW-DF2": {"on_each_member's_sign": {"agree": 9, "disagree": 0}, "on_each_pair's_order": {"agree": 36, "disagree": 0}, "mean_difference": 0.187, "mean_absolute_difference_as_percent_of_the_mean_size": 7.9, "mean_absolute_difference_in_changes_between_members_as_percent_of_their_mean_size": 9.4}, "r²SCAN+rVV10 against rev-vdW-DF2": {"on_each_member's_sign": {"agree": 9, "disagree": 0}, "on_each_pair's_order": {"agree": 36, "disagree": 0}, "mean_difference": 0.134, "mean_absolute_difference_as_percent_of_the_mean_size": 6.1, "mean_absolute_difference_in_changes_between_members_as_percent_of_their_mean_size": 8.8}}}, {"quantity": "the barrier from the face to the shallow state, in eV", "methods_and_checks": ["Plane-wave PAW DFT in VASP 6.6.1, with its usual datasets at 450 eV. rev-vdW-DF2 made the structures, from the proposals of the learned potential PET-MAD. RPBE, BEEF-vdW and r²SCAN+rVV10 are single points on those, with all lengths scaled to each one's own lattice. The face is an ideal one, in a small cell with no other defect, and energies are electronic unless they say otherwise. The shallow zone is the first 2 to 3 Å under the face, and the deep one the next as many. The values are for one atom going under, while any others stay on the face. Our check against measurements, mostly quoted ones, had only lone atoms in pure metals, with no halogen and only two on a lattice site. It added the interstitials' zero-point energies. For the deepest H's energy against the enthalpy of solution in the bulk, in 14 cases (H), rev-vdW-DF2 was off by a mean 0.11 eV (24% of their mean size), and by 21% in the changes between them, which met our mark. The first figure is 42% in RPBE, 52% in BEEF-vdW and 23% in r²SCAN+rVV10. For the face's state against the deepest, beside the enthalpy of segregation, in 15 cases (C, S, Si and H), rev-vdW-DF2 was off by a mean 0.29 eV (23% of their mean size), and by 56% in the changes between them, which missed our mark. The first figure is 25% in RPBE, 25% in BEEF-vdW and 30% in r²SCAN+rVV10. Those on a lattice site were off by 0.70 eV (50%) and 0.75 eV (79%), against measurements that we had marked beforehand as weak. For the barriers against measured ones, most of which are of diffusion in the bulk and were set beside the inner hop's, in 15 cases (C, H, N and O), rev-vdW-DF2 was off by a mean 0.24 eV (18% of their mean size), and by 34% in the changes between them, which missed our mark. The first figure is 17% in RPBE, 19% in BEEF-vdW and 19% in r²SCAN+rVV10."], "members": [{"member": "H", "rev-vdW-DF2": 0.71, "RPBE": 0.78, "BEEF-vdW": 0.82, "r²SCAN+rVV10": 0.81}, {"member": "B", "rev-vdW-DF2": 0.86, "RPBE": 0.91, "BEEF-vdW": 0.9, "r²SCAN+rVV10": 0.94}, {"member": "C", "note": "The state on the face has one of the film's atoms 1.2 Å off its site, so its energy includes that rearrangement. The shallow state has one of the film's atoms 1.3 Å off its site, so its energy includes that rearrangement. ", "rev-vdW-DF2": 1.39, "RPBE": 1.47, "BEEF-vdW": 1.47, "r²SCAN+rVV10": 1.56}, {"member": "N", "rev-vdW-DF2": 1.19, "RPBE": 1.17, "BEEF-vdW": 1.2, "r²SCAN+rVV10": 1.36}, {"member": "O", "rev-vdW-DF2": 1.75, "RPBE": 2.07, "BEEF-vdW": 2.05, "r²SCAN+rVV10": 1.98}, {"member": "F", "note": "The deep state has one of the film's atoms 1.3 Å off its site, so its energy includes that rearrangement. The top before the deep state may be too high, as another route couldn't be settled in DFT. Its proposed saddle didn't converge.", "rev-vdW-DF2": 2.95, "RPBE": 3.41, "BEEF-vdW": 3.32, "r²SCAN+rVV10": 3.18}, {"member": "P", "note": "The shallow state has one of the film's atoms 1.4 Å off its site, so its energy includes that rearrangement. The shallow state isn't the lowest that was found. A structure with one of the film's atoms moved by over 1.5 Å lies 1.49 eV lower, in rev-vdW-DF2 on the structures' mesh, and such structures weren't sought for themselves. The deep state isn't the lowest that was found. A structure with one of the film's atoms moved by over 1.5 Å lies 2.64 eV lower, in rev-vdW-DF2 on the structures' mesh, and such structures weren't sought for themselves. The top before the deep state is mainly a motion of other atoms than the one that goes in, so its prefactors are rough.", "rev-vdW-DF2": 2.81, "RPBE": 2.84, "BEEF-vdW": 2.95, "r²SCAN+rVV10": 3.0}, {"member": "S", "note": "The shallow state has one of the film's atoms 1.3 Å off its site, so its energy includes that rearrangement. The shallow state isn't the lowest that was found. A structure with one of the film's atoms moved by over 1.5 Å lies 0.73 eV lower, in rev-vdW-DF2 on the structures' mesh, and such structures weren't sought for themselves. The deep state isn't the lowest that was found. A structure with one of the film's atoms moved by over 1.5 Å lies 3.65 eV lower, in rev-vdW-DF2 on the structures' mesh, and such structures weren't sought for themselves.", "rev-vdW-DF2": 3.42, "RPBE": 3.57, "BEEF-vdW": 3.68, "r²SCAN+rVV10": 3.72}], "agreement": {"margin": 0.05, "all methods": {"on_each_member's_sign": {"agree": 8, "disagree": 0}, "on_each_pair's_order": {"agree": 28, "disagree": 0}}, "RPBE against rev-vdW-DF2": {"on_each_member's_sign": {"agree": 8, "disagree": 0}, "on_each_pair's_order": {"agree": 28, "disagree": 0}, "mean_difference": 0.142, "mean_absolute_difference_as_percent_of_the_mean_size": 7.8, "mean_absolute_difference_in_changes_between_members_as_percent_of_their_mean_size": 14.8}, "BEEF-vdW against rev-vdW-DF2": {"on_each_member's_sign": {"agree": 8, "disagree": 0}, "on_each_pair's_order": {"agree": 28, "disagree": 0}, "mean_difference": 0.164, "mean_absolute_difference_as_percent_of_the_mean_size": 8.7, "mean_absolute_difference_in_changes_between_members_as_percent_of_their_mean_size": 12.7}, "r²SCAN+rVV10 against rev-vdW-DF2": {"on_each_member's_sign": {"agree": 8, "disagree": 0}, "on_each_pair's_order": {"agree": 28, "disagree": 0}, "mean_difference": 0.184, "mean_absolute_difference_as_percent_of_the_mean_size": 9.7, "mean_absolute_difference_in_changes_between_members_as_percent_of_their_mean_size": 6.9}}}, {"quantity": "the barrier from the shallow state to the deep state, in eV", "methods_and_checks": ["Plane-wave PAW DFT in VASP 6.6.1, with its usual datasets at 450 eV. rev-vdW-DF2 made the structures, from the proposals of the learned potential PET-MAD. RPBE, BEEF-vdW and r²SCAN+rVV10 are single points on those, with all lengths scaled to each one's own lattice. The face is an ideal one, in a small cell with no other defect, and energies are electronic unless they say otherwise. The shallow zone is the first 2 to 3 Å under the face, and the deep one the next as many. The values are for one atom going under, while any others stay on the face. Our check against measurements, mostly quoted ones, had only lone atoms in pure metals, with no halogen and only two on a lattice site. It added the interstitials' zero-point energies. For the deepest H's energy against the enthalpy of solution in the bulk, in 14 cases (H), rev-vdW-DF2 was off by a mean 0.11 eV (24% of their mean size), and by 21% in the changes between them, which met our mark. The first figure is 42% in RPBE, 52% in BEEF-vdW and 23% in r²SCAN+rVV10. For the face's state against the deepest, beside the enthalpy of segregation, in 15 cases (C, S, Si and H), rev-vdW-DF2 was off by a mean 0.29 eV (23% of their mean size), and by 56% in the changes between them, which missed our mark. The first figure is 25% in RPBE, 25% in BEEF-vdW and 30% in r²SCAN+rVV10. Those on a lattice site were off by 0.70 eV (50%) and 0.75 eV (79%), against measurements that we had marked beforehand as weak. For the barriers against measured ones, most of which are of diffusion in the bulk and were set beside the inner hop's, in 15 cases (C, H, N and O), rev-vdW-DF2 was off by a mean 0.24 eV (18% of their mean size), and by 34% in the changes between them, which missed our mark. The first figure is 17% in RPBE, 19% in BEEF-vdW and 19% in r²SCAN+rVV10."], "members": [{"member": "H", "rev-vdW-DF2": 0.52, "RPBE": 0.48, "BEEF-vdW": 0.51, "r²SCAN+rVV10": 0.54}, {"member": "B", "rev-vdW-DF2": 1.41, "RPBE": 1.36, "BEEF-vdW": 1.46, "r²SCAN+rVV10": 1.49}, {"member": "C", "note": "The state on the face has one of the film's atoms 1.2 Å off its site, so its energy includes that rearrangement. The shallow state has one of the film's atoms 1.3 Å off its site, so its energy includes that rearrangement. ", "rev-vdW-DF2": 0.99, "RPBE": 1.02, "BEEF-vdW": 1.06, "r²SCAN+rVV10": 1.04}, {"member": "O", "rev-vdW-DF2": 0.63, "RPBE": 0.57, "BEEF-vdW": 0.6, "r²SCAN+rVV10": 0.64}], "agreement": {"margin": 0.05, "all methods": {"on_each_member's_sign": {"agree": 4, "disagree": 0}, "on_each_pair's_order": {"agree": 6, "disagree": 0}}, "RPBE against rev-vdW-DF2": {"on_each_member's_sign": {"agree": 4, "disagree": 0}, "on_each_pair's_order": {"agree": 6, "disagree": 0}, "mean_difference": -0.03, "mean_absolute_difference_as_percent_of_the_mean_size": 5.1, "mean_absolute_difference_in_changes_between_members_as_percent_of_their_mean_size": 9.2}, "BEEF-vdW against rev-vdW-DF2": {"on_each_member's_sign": {"agree": 4, "disagree": 0}, "on_each_pair's_order": {"agree": 6, "disagree": 0}, "mean_difference": 0.02, "mean_absolute_difference_as_percent_of_the_mean_size": 4.5, "mean_absolute_difference_in_changes_between_members_as_percent_of_their_mean_size": 11.9}, "r²SCAN+rVV10 against rev-vdW-DF2": {"on_each_member's_sign": {"agree": 4, "disagree": 0}, "on_each_pair's_order": {"agree": 6, "disagree": 0}, "mean_difference": 0.04, "mean_absolute_difference_as_percent_of_the_mean_size": 4.5, "mean_absolute_difference_in_changes_between_members_as_percent_of_their_mean_size": 7.9}}}]}